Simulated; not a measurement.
{"formula": "Rb2K3IrO6", "space_group": "C2/m", "property": "band gap and magnetic moments under pressure", "method": {"name": "r²SCAN, from cells of slightly less and more volume with the shape and atoms relaxed, at 0 K", "program": "dft", "known_error": "In our tests of r²SCAN on nine mostly stiff crystals without moments, the gap's dE/d ln V was on average 1.0 eV from the measured one and its dE/dP 7 meV per GPa, though a soft crystal's error per GPa can be many times that, and those tests say nothing of a magnet's slopes."}, "notes": ["The slopes leave out spin–orbit coupling, which can change them.", "The remaining notes are on the crystal's structure and ground state.", "The magnetic orders were compared without spin–orbit coupling, which is strong on Ir, and can change which is lowest.", "r²SCAN can choose the wrong magnetic order, or give one to a crystal that really has none."], "caution": "Some of these results are doubtful; see the notes after them.", "values": {"gap_slope_with_pressure_meV_per_GPa": -5.9, "gap_slope_with_log_volume_eV": 0.21, "least_direct_gap_slope_with_log_volume_eV": 0.17, "log_moment_slope_with_log_volume": 0.08, "hydrostatic_bulk_modulus_GPa": 35.6}, "structure": {"cell": {"a": 6.577, "b": 11.34, "c": 6.16, "beta": 111.33}, "sites": [["Rb", "4g", 0, 0.167, 0], ["K", "2c", 0, 0, 0.5], ["K", "4h", 0, 0.3394, 0.5], ["Ir", "2b", 0, 0.5, 0], ["O", "4i", 0.3254, 0, 0.1875], ["O", "8j", 0.1849, 0.3797, 0.1986]], "relaxed_in": "r²SCAN", "starting_structure": "a calculated one from the Alexandria database"}, "ground_state": {"method": "r²SCAN", "program": "dft", "energy_above_hull_meV_per_atom": 13, "band_gap_eV": 0.2, "band_gap_with_spin_orbit_eV": 0.19, "magnetic_order": "antiferromagnetic"}, "notes_on_the_results": {"notes": ["With 1% less and more volume (steps of 0.01 in ln V), and the shape and atoms relaxed, in the same magnetic order, the pressure changes by +0.37 and −0.35 GPa, which is a bulk modulus of 35.6 GPa. Each 1% of volume changes a by 0.15%, b by 0.45% and c by 0.35%, and the angles too.", "The r²SCAN gap changes by −2 meV when squeezed and by +2 meV when stretched, so dE/d ln V is 0.21 eV and dE/dP is −5.9 meV per GPa.", "The least direct gap changes by −2 meV when squeezed and by +2 meV when stretched, so its dE/d ln V is 0.17 eV and its dE/dP is −4.7 meV per GPa.", "The integral of the spin density's size, which is 0.17 μB per atom, changes by −0.08% when squeezed and by +0.07% when stretched, so d ln m/d ln V is 0.08.", "A slope of under 1 eV in the volume is within the method's error, so even its sign is unsure.", "The remaining notes are on the crystal's structure and ground state.", "In its magnetic order, a distortion strains the crystal by up to 0.3% and shifts atoms by up to 0.05 Å, which is averaged out in the structure that is given.", "Without a U, the gap in r²SCAN of a compound with moments on an open d shell can be several times too narrow."]}, "run_times": {"this_property": ["r²SCAN relaxation in a fixed cell, 11 runs (24 atoms, 108 k-points, spin-polarised): from 25 s (3 steps) to 2.2 min (5 steps) on 16 vCPUs, summing to 11 min.", "r²SCAN single point with band energies, 3 runs (24 atoms, 108 k-points, bands at 180 k-points, spin-polarised): 41 to 80 s each on 16 vCPUs, summing to 3.0 min.", "Together these used 3.8 vCPU-hours."]}}